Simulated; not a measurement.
{"formula": "HfSiO4", "space_group": "I4_1/a", "property": "phonon spectrum", "method": {"name": "harmonic phonons by finite displacements in r²SCAN", "program": "The DFT code for the forces and phonopy 4.13 for the interpolation, with our own scripts for the force constants and sums", "known_error": "In our tests of r²SCAN on insulators without moments, the highest optical frequency at Γ, without any longitudinal shift, was typically 1.3% from the measured one (91 crystals) and the entropy at 298 K 1.2% (62), with nine in ten within about 6 and 4%, but one soft polar mode was 30% too low."}, "notes": ["The force constants are from frozen waves at 4 distinct wavevectors, on a superlattice that is at least 9 Å across.", "The LO–TO splitting is from Born charges and ε∞ found by perturbation theory with r²SCAN.", "The optical frequencies at Γ are without the shift of the longitudinal modes.", "On a superlattice under 10 Å across the displacements may be off by 5% or more, since it has few of the long waves on which they rest.", "The sums over the modes are given whether or not the crystal survives to each temperature, and leave out anharmonicity and thermal expansion.", "An instability between the calculated wavevectors could be missed, as could a weak one to a uniform strain.", "The Debye temperature is that of a Debye spectrum with the same mean frequency, and can lie far from the usual one, which rests on the sound waves.", "The dispersion's lines are in the reciprocal axes of the conventional cell, and run from Γ up to the wave that doubles the primitive cell. A point with * is interpolated, which is least sure for the lowest branches, and can make a real mode imaginary. At ζ = 0 the longitudinal modes have their shift for that direction. On a superlattice under 10 Å across, a low mode with * can be off by half or more, as one was in our test of HfVGe.", "Wavevectors q are in the reciprocal axes of the conventional cell.", "The values leave out spin–orbit coupling.", "The remaining notes are on the crystal's structure and ground state.", "The gap in r²SCAN is typically 20 to 30% too narrow, by our tests."], "values": {"has_imaginary_modes": false, "highest_frequency_cm-1": 1026, "optical_frequencies_at_gamma_cm-1": [151, 151, 180, 231, 231, 234, 298, 298, 334, 341, 352, 352, 363, 403, 411, 460, 460, 471, 499, 499, 561, 561, 608, 613, 640, 800, 840, 852, 852, 854, 868, 900, 900], "highest_longitudinal_frequency_at_gamma_cm-1": 1026, "frequencies_at_zone_boundary_cm-1": {"q = (0, 0, 1)": [89, 89, 126, 126, 166, 166, 232, 232, 254, 254, 285, 285, 329, 329, 362, 362, 462, 462, 473, 473, 523, 523, 532, 532, 551, 551, 655, 655, 855, 855, 856, 856, 884, 884, 900, 900], "q = (1/2, 0, 1/2)": [114, 119, 136, 162, 178, 197, 241, 253, 265, 275, 300, 301, 333, 333, 379, 385, 396, 413, 446, 473, 493, 496, 527, 575, 576, 596, 613, 620, 795, 806, 858, 870, 875, 886, 909, 1009], "q = (1/2, 1/2, 0)": [115, 115, 132, 132, 169, 169, 261, 261, 288, 288, 333, 333, 341, 341, 379, 379, 412, 412, 424, 424, 470, 470, 557, 557, 593, 593, 618, 618, 820, 820, 833, 833, 903, 903, 928, 928]}, "dispersion_cm-1": {"(ζ, 0, 0)": {"ζ = 0": [0, 0, 0, 151, 151, 180, 231, 234, 296, 298, 298, 334, 341, 352, 363, 384, 403, 411, 460, 460, 471, 499, 561, 561, 561, 608, 613, 640, 800, 840, 852, 854, 868, 900, 900, 1026], "ζ = 1/2*": [109, 116, 150, 161, 164, 207, 227, 258, 268, 285, 300, 308, 322, 323, 372, 378, 405, 429, 432, 481, 496, 499, 524, 566, 580, 597, 602, 629, 794, 808, 858, 870, 876, 881, 913, 1008], "ζ = 1": [89, 89, 126, 126, 166, 166, 232, 232, 254, 254, 285, 285, 329, 329, 362, 362, 462, 462, 473, 473, 523, 523, 532, 532, 551, 551, 655, 655, 855, 855, 856, 856, 884, 884, 900, 900]}, "(ζ, ζ, 0)": {"ζ = 0": [0, 0, 0, 151, 151, 180, 231, 234, 296, 298, 298, 334, 341, 352, 363, 384, 403, 411, 460, 460, 471, 499, 561, 561, 561, 608, 613, 640, 800, 840, 852, 854, 868, 900, 900, 1026], "ζ = 1/4*": [86, 87, 147, 151, 165, 180, 237, 254, 276, 290, 318, 322, 348, 350, 366, 378, 386, 417, 433, 446, 468, 523, 526, 575, 579, 605, 606, 620, 815, 827, 843, 855, 880, 883, 908, 1005], "ζ = 1/2": [115, 115, 132, 132, 169, 169, 261, 261, 288, 288, 333, 333, 341, 341, 379, 379, 412, 412, 424, 424, 470, 470, 557, 557, 593, 593, 618, 618, 820, 820, 833, 833, 903, 903, 928, 928]}, "(0, 0, ζ)": {"ζ = 0": [0, 0, 0, 151, 151, 180, 231, 231, 272, 298, 298, 334, 341, 352, 352, 403, 411, 445, 460, 460, 471, 499, 499, 561, 561, 613, 640, 679, 840, 852, 852, 854, 868, 900, 900, 907], "ζ = 1/2*": [60, 60, 104, 140, 140, 180, 230, 230, 266, 278, 278, 324, 339, 339, 343, 389, 437, 466, 466, 466, 471, 512, 512, 556, 556, 590, 644, 670, 844, 854, 854, 864, 865, 900, 900, 901], "ζ = 1": [89, 89, 126, 126, 166, 166, 232, 232, 254, 254, 285, 285, 329, 329, 362, 362, 462, 462, 473, 473, 523, 523, 532, 532, 551, 551, 655, 655, 855, 855, 856, 856, 884, 884, 900, 900]}}, "density_of_states": {"bin_width_cm-1": 100, "percent_of_modes": [2, 15, 13, 16, 14, 13, 6, 1, 15, 5, 1]}, "mean_frequency_cm-1": 476, "mean_frequency_by_element_cm-1": {"Hf": 166, "Si": 560, "O": 533}, "debye_temperature_of_the_mean_frequency_K": 914, "widest_gap_cm-1": 106, "branch_groups": [{"branches": 6, "range_cm-1": [0, 208], "kinetic_energy_percent": {"Hf": 88}}, {"branches": 22, "range_cm-1": [222, 679], "kinetic_energy_percent": {"O": 80, "Si": 16}}, {"branches": 8, "range_cm-1": [785, 1026], "kinetic_energy_percent": {"O": 73, "Si": 27}}], "zero_point_energy_meV_per_atom": 88.6, "vibrational_free_energy_meV_per_atom": {"50 K": 89, "100 K": 88, "200 K": 82, "298 K": 71, "600 K": 4, "1000 K": -136}, "vibrational_entropy_J_per_K_mol_atoms": {"50 K": 0.6, "100 K": 2.6, "200 K": 8.4, "298 K": 14.0, "600 K": 27.6, "1000 K": 39.3}, "isochoric_heat_capacity_J_per_K_mol_atoms": {"50 K": 1.5, "100 K": 5.1, "200 K": 11.9, "298 K": 16.3, "600 K": 21.9, "1000 K": 23.8}, "isochoric_specific_heat_at_298_K_J_per_g_K": 0.362, "mean_on_site_force_constant_N_per_m": {"Hf": 370, "Si": 634, "O": 316}, "rms_displacement_along_one_axis_at_298_K_Å": {"Hf": 0.05, "Si": 0.052, "O": 0.064}, "rms_displacement_along_one_axis_at_0_K_Å": {"Hf": 0.026, "Si": 0.038, "O": 0.049}, "rms_displacement_by_axis_at_298_K_Å": {"Hf": {"c": 0.049, "perpendicular to c": 0.05}, "Si": {"c": 0.057, "perpendicular to c": 0.049}, "O": {"c": 0.065, "perpendicular to c": 0.063}}}, "measured": ["Measured on HfSiO4 (I41/amd): highest zone-centre phonon 1018 cm⁻¹ (Raman spectroscopy)."], "structure": {"origin_choice": 2, "cell": {"a": 4.72, "c": 10.461}, "sites": [["Hf", "4a", 0, 0.25, 0.125], ["Si", "4b", 0, 0.25, 0.625], ["O", "16f", 0.1577, 0.0103, 0.2975]], "relaxed_in": "r²SCAN", "starting_structure": "a calculated one from the Alexandria database"}, "ground_state": {"method": "r²SCAN", "program": "dft", "energy_above_hull_meV_per_atom": 71, "magnetic_order": "none"}, "notes_on_the_results": {"notes": ["The zone's boundary is listed only where a wave doubles the cell. The softest mode there has 83% of its kinetic energy on Hf and 11% on O, and moves the atoms mostly perpendicular to c. Hf moves furthest.", "The remaining notes are on the crystal's structure and ground state.", "The crystal lies 71 meV per atom above another structure of this formula, a measured one (COD 9000852) in space group I4_1/amd."]}, "run_times": {"this_property": ["r²SCAN single point, 11 runs (12 atoms, 128 k-points): 9 to 21 s each on 4 vCPUs (AMD EPYC), summing to 3.3 min.", "r²SCAN single point, 32 runs (24 atoms, 64 k-points): 9 to 14 s each on 16 vCPUs (AMD EPYC), summing to 5.9 min.", "r²SCAN DFPT permittivity and Born charges with their ground state (12 atoms, 75 k-points, further k-points of its own for the field's response): 6 s on 16 vCPUs (AMD EPYC).", "phonopy, phonon spectrum and thermal properties from given force constants (12 atoms): 6 s on 4 vCPUs (AMD EPYC).", "phonopy, phonon density of states from given force constants (12 atoms): 3 s on 4 vCPUs (AMD EPYC).", "phonopy, phonon dispersion from given force constants (12 atoms): 2 s on 4 vCPUs (AMD EPYC).", "Together these used 1.8 vCPU-hours."]}}